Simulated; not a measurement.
{"fragment": "Al(C2H5)3", "formula": "AlC6H15", "covered_by": "PF3*, 3 in the cell, or 3.0 a nm²", "face": "RhAl(110)", "about": "Part of a network of reactions for the thermal atomic layer deposition of RhAl on itself. The slab was cut from the crystal at rev-vdW-DF2's lattice (a = 2.990 Å), and is 6.4 Å thick, with its lowest 50% of atoms held and Al and Rh outermost. In rev-vdW-DF2 it had the lowest surface energy of 8 endings of 5 low-index faces that aren't polar, each in its smallest cell, at chemical potentials midway between those of the film's equilibria with its two neighbouring solids. In rev-vdW-DF2's tests of this slab with Cl, CO and an adatom, a finer k-mesh than the energies' moved an energy of adsorption by up to 0.04 eV (2.3%), a wider cell (where the site was the same) by 0.009 eV (0.5%), and more held layers by 0.06 eV (3.7%), where the percentages are of those energies' mean size.", "method": "Plane-wave PAW DFT in our DFT code. rev-vdW-DF2 made the structures and vibrations, from starts that learned potentials proposed, and r²SCAN+rVV10, optB88-vdW and RPBE are single points on those structures. optB88-vdW is close kin to rev-vdW-DF2, so their agreement shows little. RPBE has no dispersion, so it binds large fragments too weakly, to the slab and to each other. A star marks what is adsorbed. Energies are electronic, with no zero-point energy unless they say so. PET-MAD ran with D3 dispersion. The slab is Al32Rh32, with its lowest 32 atoms held, in a cell of 1.01 nm² by 27.5 Å, with a dipole correction. Its k-mesh is 2×2 shifted for structures and 3×3 for energies, which are extrapolated from a Gaussian smearing of 0.2 eV. Each energy had a search for lower electronic states. rev-vdW-DF2's also tested for a magnet, and the other methods have spin only where it found one. In a bond or a structure the slab's atoms are marked (s) and the layer's (l), and z is from the slab's highest atom under the layer alone. Atoms count as bonded within 1.22 times the sum of their covalent radii plus 0.1 Å, and hollows of different stacking aren't told apart. Wavenumbers are with the slab held still, so by the reduced mass the stretch of a bond to one of its atoms is too low, by up to about half where that atom is much the lighter. The layer is held still too, so the stretch of a heavy atom's bond to one of its light atoms can be several times too low. The layer's copies are spectators, and whatever the equation names is added to them. Every structure has that same count, which stay whole on the slab but are arranged anew, and its energy is taken against the layer alone, as its own search arranged it, which needn't be the lowest way. What is added can squeeze the spectators into the rest of a small cell, which can cost more than on a wide face at this coverage. Only a metal atom that is added, bare or in a complex, may bond to spectators, and not if one of its ligands is their like. Any other bond to one counts as another species, and so as another step. Whether such a layer would form, or last at a process's temperature, isn't tested here.", "the_layer_alone_in_rev-vdW-DF2": {"copies_by_their_bonds": {"P to 1 Rh": 3}}, "known_errors": ["Against 9 binding energies of H, O and small molecules on Ru, Rh and Ir, derived from measurements, the mean absolute error was 0.33 eV (29% of the mean size) in rev-vdW-DF2, 0.49 (43%) in r²SCAN+rVV10, 0.33 (29%) in optB88-vdW and 0.29 (25%) in RPBE. In rev-vdW-DF2, all of them were too strong. RPBE's error is mostly that of NH₃ and two alkanes, which it binds too weakly or not at all. In rev-vdW-DF2, 7 differences between them of over 0.2 eV (0.61 on average) were 25% off, and 100% had the right sign. So rev-vdW-DF2 missed our pass mark (0.2 eV and 25%, with differences under 50% off and 85% right in sign). Trends between faces are barely tested. No measured case had a halogen, a precursor or a large ligand, or was on Mo or a compound.", "In all 26 whole reactions that were checked against tabulated enthalpies (of metal halides, carbonyls and RuO₄), all four methods put the way from the gaseous precursor to the film too far uphill, by a mean 1.6 to 1.9 eV a molecule (47% to 57% of the mean size). Their spread doesn't show this error, and how it's shared among the steps is unknown.", "That check is of clean faces. Among spectators only two values were checked, water's binding among O on Ru and CO's barrier to burning among O on Rh (with 0.44 of a layer, against the measured 0.5), and the mean absolute error was 0.18 eV (20% of the mean size) in rev-vdW-DF2, 0.33 (37%) in r²SCAN+rVV10, 0.18 (21%) in optB88-vdW and 0.27 (30%) in RPBE. These are too few for a pass.", "A lower arrangement may exist. A fragment that is no step's reactant has seldom had such a start.", "Of 161 random states and tops on covered faces, a search twice as long from another seed found one lower by over 0.1 eV for 29 (18%), by 1.12 eV at most, and only a higher one for 25. It found one for 1 of the 2 that had none.", "In 14 random cases with no spin in the narrower cells, VASP's r²SCAN+rVV10 gave the saddles' heights over their two ends within 0.008 eV of this program's on average (1.0% of their mean size), and 0.04 eV at worst."], "search": "The learned potential PET-MAD relaxed 56 starts, and then 48 changes to the lowest. The starts brought the free molecule down onto the layer or into a hole in it, or took its poses from the clean face, so a lower form may lie behind a barrier. Some were set aside, as it broke up (14 starts); a spectator broke up (5 starts); a spectator rose out of contact with the slab (2 starts). Another learned potential relaxed the lowest again. DFT relaxed 6 of the proposed structures.", "reaction": "Al(C2H5)3(g) → Al(C2H5)3*", "its_energy_eV": {"covered": {"rev-vdW-DF2": -0.99, "r²SCAN+rVV10": -1.3, "optB88-vdW": -1.1, "RPBE": 1.34, "range": "2.64 eV, 223% of their mean size (0.31 eV without RPBE)", "signs": "differ, but only by RPBE's"}, "clean": {"rev-vdW-DF2": -1.74, "r²SCAN+rVV10": -1.99, "optB88-vdW": -1.72, "RPBE": -0.16}}, "rise_from_the_clean_face_eV": {"rev-vdW-DF2": 0.75, "r²SCAN+rVV10": 0.68, "optB88-vdW": 0.62, "RPBE": 1.5, "range": "0.88 eV, 99% of their mean size (0.13 eV without RPBE)", "signs": "agree"}, "entrance": "PET-MAD pressed the molecule through the layer onto the slab and lifted it off in several ways, and DFT relaxed only the highest point of the lowest one or two, with the height of its centre held and springs that keep its bonds from stretching far, which can raise it. A point whose layer then moved by over 0.8 Å is passed over, so the easiest way in may be lower. It lay 4.3 Å from the slab, and at -0.36 eV against the free molecule in rev-vdW-DF2. So no clear barrier over the gas was seen, but the potential may hide one further in. The layer moved by up to 0.4 Å in that relaxation, so a point further in may lie higher.", "in_rev-vdW-DF2": {"bonded": "Al to 1 Al and 1 Rh; C to 1 Rh", "bonded_on_the_clean_face": "Al to 1 Al and 2 Rh; C to 1 Rh", "bonds_to_the_slab_Å": {"Al1–Rh(s)": [2.52], "Al1–Al(s)": [3.08], "C2–Rh(s)": [2.19]}, "own_bonds_Å": {"C2–C5": 1.53, "Al1–C9": 2.0, "C9–C12": 1.54, "Al1–C16": 1.99, "C16–C19": 1.53}, "bader_charge_e": 0.49, "bader_charges_e": {"Al1": 2.08, "C2": -0.21, "C5": 0.04, "C9": -0.66, "C12": 0.04, "C16": -0.64, "C19": 0.04}, "work_function_eV": {"the_layer_alone": 5.28, "with_it": 4.9}, "wavenumbers_cm-1": "58 63 69 87 90 116 130 133 139 162 185 193 214 227 238 263 279 359 410 511 558 603 634 643 889 907 923 934 936 942 981 989 996 1122 1165 1174 1212 1218 1260 1353 1357 1365 1371 1408 1426 1428 1434 1445 1449 1455 1457 2845 2897 2923 2925 2931 2940 2962 2975 2979 2994 2995 3006 3012 3017 3045", "to_the_nearest_spectators_Å": ["H18–F(l) 2.29", "H18–P(l) 2.81", "Al1–F(l) 3.00"], "structure_Å": "Al1 0.00 0.00 2.27; C2 1.18 2.36 2.13; H3 1.82 1.53 2.47; H4 0.15 2.19 2.51; C5 1.69 3.64 2.79; H6 1.04 4.50 2.60; H7 2.69 3.89 2.44; H8 1.74 3.50 3.89; C9 1.58 -0.88 3.12; H10 2.43 -1.02 2.42; H11 1.21 -1.91 3.29; C12 2.12 -0.32 4.45; H13 2.49 0.71 4.35; H14 1.35 -0.31 5.23; H15 2.97 -0.92 4.82; C16 -1.47 0.66 3.43; H17 -2.22 -0.15 3.49; H18 -1.97 1.46 2.87; C19 -1.14 1.15 4.84; H20 -0.34 1.90 4.85; H21 -0.81 0.32 5.48; H22 -2.02 1.60 5.33; Al(s) 1.98 -0.40 -0.05; Rh(s) -0.60 -0.37 -0.15; Rh(s) 1.11 2.10 -0.04; F(l) -1.54 3.70 3.09; P(l) -4.67 1.69 2.11; F(l) -1.60 -2.38 3.15"}, "doubts": ["Some of these results are doubtful; see the notes after them."], "notes_on_the_results": {"doubts": ["In rev-vdW-DF2 1 of 6 starts of Al(C2H5)3* didn't stay as they were. The lowest of those became Al(C2H5)2* + C2H5*, 0.22 eV below the given state, which may be short-lived.", "On PET-MAD 14 of 56 starts of Al(C2H5)3* broke up, so it may split where it reaches the slab, as most of those starts put it in a ready hole in the layer. Its state is only the lowest that stayed whole."]}, "run_times": ["a search for a fragment's layers with the learned potential PET-MAD (96 atoms): 1,509 s on 16 vCPUs (AMD EPYC).", "anneals by molecular dynamics, and relaxations with a learned potential, and not DFT (76 atoms): 101 s on one shared H100.", "relaxations with a learned potential, and not DFT, 2 runs (76 to 98 atoms): 2 to 4 s each on one shared H100.", "rev-vdW-DF2 relaxation of a slab in our DFT code, 11 runs (76 to 98 atoms): 58 to 283 s each on 16 vCPUs (AMD EPYC, Intel Xeon).", "rev-vdW-DF2 single point on a slab in our DFT code, with a search for lower electronic states, 6 runs (76 to 98 atoms): 109 to 698 s each on 16 vCPUs (AMD EPYC, Intel Xeon).", "a search for a fragment's poses with the learned potential PET-MAD (86 atoms): 1,067 s on 16 vCPUs (AMD EPYC).", "a search for a fragment's poses among spectators with the learned potential PET-MAD (98 atoms): 1,759 s on 16 vCPUs (Intel Xeon).", "r²SCAN+rVV10 single point on a slab in our DFT code, with a search for lower electronic states, 3 runs (76 to 98 atoms): 97 to 168 s each on 16 vCPUs (AMD EPYC).", "optB88-vdW single point on a slab in our DFT code, with a search for lower electronic states, 3 runs (76 to 98 atoms): 34 to 251 s each on 16 vCPUs (AMD EPYC, Intel Xeon).", "RPBE single point on a slab in our DFT code, with a search for lower electronic states, 3 runs (76 to 98 atoms): 35 to 81 s each on 16 vCPUs (AMD EPYC, Intel Xeon).", "rev-vdW-DF2 force constants of an adsorbate by finite differences in our DFT code, 4 runs (98 atoms): 351 to 406 s each on 16 vCPUs (AMD EPYC).", "rev-vdW-DF2 relaxation with a molecule's height held in our DFT code, with the learned potential PET-MAD choosing the steps, 2 runs (98 atoms): 184 to 220 s each on 16 vCPUs (AMD EPYC, Intel Xeon)."]}